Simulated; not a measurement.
{"formula": "FrRb2I3", "space_group": "P-3m1", "property": "refractive index and optical absorption", "method": {"name": "r²SCAN+rVV10 by independent particles, moved to HSE06's gap, without excitons, local fields, phonons or spin–orbit coupling", "program": "dft", "known_error": "In our tests on 54 crystals with direct gaps over 1.2 eV, it missed the refractive index measured below the gap by 3% on average, while Abbe numbers were about a quarter too high, and absorption near the edge was often only half the measured."}, "notes": ["The onsets rest on HSE06's gap, which is too narrow in such halides, and leave out excitons, which lower a real edge and so take back part of that error. In our tests on five, that gap lay from 1.5 eV under the measured edge of absorption to 0.3 above it.", "The remaining notes are on the crystal's structure and ground state.", "Nearly all the compounds of Fr from which the hull is built are copies of like elements' compounds, so a missing competing phase is likelier than usual.", "The gap of a halide in r²SCAN+rVV10 is typically 25 to 35% too narrow, by our tests.", "With spin–orbit coupling a gap in r²SCAN+rVV10 is usually too narrow, so it needn't be nearer the real one than the gap without."], "caution": "Some of these results are doubtful; see the notes after them.", "structure": {"cell": {"a": 5.261, "c": 13.049}, "sites": [["Fr", "1a", 0, 0, 0], ["Rb", "2d", "1/3", "2/3", 0.3425], ["I", "1b", 0, 0, 0.5], ["I", "2d", "1/3", "2/3", 0.8146]], "relaxed_in": "r²SCAN+rVV10", "starting_structure": "a guess, made by putting other elements into another crystal's structure, with its cell estimated from like compounds, by learned potentials and a fit to DFT's volumes"}, "values": {"refractive_index_at_long_wavelengths": 1.71, "electronic_permittivity": 2.92, "refractive_index_at_589_nm": 1.75, "refractive_index_at_589_nm_by_polarisation": {"across c": 1.74, "along c": 1.75}, "birefringence_at_long_wavelengths": 0.004, "birefringence_at_589_nm": 0.005, "abbe_number": 27, "onset_of_direct_absorption_at_1_per_μm_eV": 4.76, "onset_above_band_gap_eV": 0.03, "onset_of_direct_absorption_at_10_per_μm_eV": 5.55, "direct_absorption_at_589_nm_per_μm": 0, "efficiency_of_an_ideal_solar_cell_0.5_μm_thick_by_direct_absorption_percent": 0.0}, "ground_state": {"method": "r²SCAN+rVV10", "program": "dft", "energy_above_hull_meV_per_atom": 21, "magnetic_order": "none"}, "notes_on_the_results": {"notes": ["Every transition is moved up by 0.52 eV, which makes the least direct gap 4.74 eV, as in HSE06. That is also its band gap.", "The transition across r²SCAN+rVV10's least direct gap, at Γ, is allowed: its Kane energy 2|p|²/m is 7.22 eV, as a mean over polarisations (6.9 across c and 7.8 along c). That is summed over the 3 transitions within about 0.03 eV of the lowest.", "The polarisations' onsets lie close together: their spread, from where one reaches 1 per μm to where all do, is 0.02 eV.", "Up to 12 eV, the mean ε₂, smoothed by 0.1 eV, has peaks of 4.7 at 7.1 eV and 4.7 at 8.8 eV.", "Spin–orbit coupling, which is left out, narrows the least direct gap by 0.35 eV, and may move the onsets by as much."]}, "run_times": {"this_property": ["HSE06 single point with band energies (6 atoms, 36 k-points, bands at 3 k-points): 16 s on 16 vCPUs (Intel Xeon).", "r²SCAN+rVV10 single point with independent-particle optics, 2 runs (6 atoms, 81 k-points): 50 s (1 k-point for the optics, 23 empty bands) and 6.1 min (51 empty bands, k·p interpolation between the k-points) on 4 vCPUs (Intel Xeon).", "Together these used 32 vCPU-minutes."]}}